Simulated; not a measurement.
{"formula": "CrMnIr2", "space_group": "P4/mmm", "property": "phonon-limited electrical resistivity", "method": {"name": "Harmonic phonons and their coupling to each spin's electrons by linear response in PBEsol, without spin–orbit coupling, and then the Boltzmann equation with the spins held in the ground state's order, whose result our own script scales to the converged plasma energies", "program": "dft", "known_error": "It leaves out magnons and disorder of the spins, and in our tests it gave 0.24 to 0.79 times the measured resistivities of seven magnets that are ordered at 300 K, and Fe's current a polarisation of 21%, against 77% measured in a film (arXiv:2412.20531)."}, "notes": ["Its metals are perfectly ordered here, and a real alloy of them may not be. The resistivity is the ordered model's. Scattering by disorder is left out, and can far outweigh the phonons', so the disordered alloy's may be many times higher.", "The mesh of phonons stands for a supercell 11 Å wide.", "The resistivity that is given without an axis is the inverse of the conductivity's mean over directions, any mean free path is a mean too, and each plasma energy a root mean square.", "Magnons and disorder of the spins are left out. They add to the resistivity and mix the two spins' currents, the more so the nearer the ordering temperature is, which isn't calculated here. Spin–orbit coupling, which mixes the spins, is left out too, and may matter with Ir.", "A magnet's phonons are interpolated plainly, with no correction from the mesh for the Fermi surface, which can put λ a fifth or more off.", "These numbers are for spins that are held in order, which can itself make directions differ. If the real crystal orders only below 300 K, or not at all, then at 300 K its current isn't polarised, and any disordered moments may scatter more than the phonons do.", "It's in PBEsol since we don't run r²SCAN's linear response on magnets.", "The remaining notes are on the crystal's structure and ground state.", "r²SCAN can give a metal moments that are too large, or that the real one lacks, and can choose the wrong order."], "caution": "Some of these results are doubtful; see the notes after them.", "values": {"resistivity_300K_microohm_cm": 14, "resistivity_by_axis_300K_microohm_cm": {"a": 13, "c": 16}, "current_weighted_mean_free_path_300K_nm": 7.5, "currents_spin_polarisation_towards_the_majority_percent": 13, "largest_size_of_that_polarisation_along_any_direction_percent": 18, "carriers_by_spin": {"majority": {"plasma_energy_eV": 3.7, "states_at_fermi_level_per_eV_per_atom": 0.24, "electron_phonon_coupling_lambda": 0.29, "transport_electron_phonon_coupling": 0.3}, "minority": {"plasma_energy_eV": 4.2, "states_at_fermi_level_per_eV_per_atom": 0.44, "electron_phonon_coupling_lambda": 0.45, "transport_electron_phonon_coupling": 0.51}}}, "structure": {"cell": {"a": 3.84, "c": 3.678}, "sites": [["Cr", "1a", 0, 0, 0], ["Mn", "1c", 0.5, 0.5, 0], ["Ir", "2e", 0, 0.5, 0.5]], "relaxed_in": "r²SCAN", "starting_structure": "a calculated one from the Alexandria database"}, "ground_state": {"method": "r²SCAN", "program": "dft", "energy_above_hull_meV_per_atom": 0, "magnetic_order": "ferrimagnetic"}, "notes_on_the_results": {"notes": ["The values aren't for the structure given, but for the one to which it relaxes again in PBEsol, where its volume is 5.3% smaller. The moments within its atoms' spheres are 32% below the ground state's, and its net moment is 0.57 μB per formula unit, against the ground state's 0.43.", "The current is shared between the spins by Ziman's formula, as if only phonons scattered, and no collision flipped a spin. Its polarisation is then +13% in the mean over directions, and runs from +2% to +18% with the direction.", "Any mean free path isn't scaled to the converged plasma energies, and its convergence wasn't checked. With an eighth of the points on the mesh for the Fermi surface, the resistivity differs by up to 2%. For any spin that carries much of the current, the full mesh's density of states is within 3% of the converged one. The phonons' own mesh wasn't refined. At q = (0.5, 0, 0), q = (0.5, 0, 0.5), q = (0.5, 0.5, 0) and q = (0.5, 0.5, 0.5) in the reciprocal axes of the cell that is given, where a distortion would double the primitive cell, the phonons are merely interpolated, so an instability there could be missed."]}, "run_times": {"this_property": ["PBEsol single point (4 atoms, 150 k-points, spin-polarised): 5 s on 4 vCPUs (Intel Xeon).", "PBEsol relaxation (4 atoms, 686 k-points, spin-polarised, 7 steps): 13 s on 4 vCPUs (Intel Xeon).", "PBEsol relaxation (4 atoms, 4,050 k-points, spin-polarised, 4 steps): 25 s on 16 vCPUs (Intel Xeon).", "PBEsol DFPT electron–phonon coupling with its ground state and Boltzmann resistivity (4 atoms, 972 k-points, 36-point q-mesh, 18,432-point fine k- and q-mesh, spin-polarised): 15 min on 60 vCPUs (Intel Xeon).", "Together these used 15 vCPU-hours."]}}